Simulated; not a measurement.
{"formula": "Mg4Pd5Ga", "space_group": "P4/mmm", "property": "optical response and colour of a metal", "method": {"name": "r²SCAN", "program": "dft", "known_error": "In our tests on 21 metals, its reflectance near 633 nm missed the measured one by 4 percentage points in the median, but by 19 to 28 in copper, TiN and AuAl₂, and in an earlier test by 38 in VN."}, "notes": ["The spectrum is that of independent particles, without local fields or spin–orbit coupling. The free electrons' damping isn't calculated, but taken as 0.1 eV. The transitions between bands are smeared by 0.1 eV, and their lifetimes, which would smooth peaks and dips, are left out.", "A reflectance is a flat surface's at normal incidence, and the colour is that of its mirror reflection in daylight. They and ε are means over polarisations. The film is free-standing and has that mean ε, and the sunlight is AM1.5G. The sphere is far smaller than the wavelength, and a value for a range is a mean over photon energy.", "The lowest plasmon is taken as the first energy at which ε₁ rises through zero with an ε₂ under 2, or under 5 if that zero is sharp. The strongest peak of energy loss can lie far higher. Over 8 eV ε₁ often grazes zero, so the plasmon can be many eV wide, and another zero could have counted. Its energy hasn't been tested against measurement."], "structure": {"cell": {"a": 3.078, "c": 16.317}, "sites": [["Mg", "2g", 0, 0, 0.1019], ["Mg", "2g", 0, 0, 0.3043], ["Pd", "1c", 0.5, 0.5, 0], ["Pd", "2h", 0.5, 0.5, 0.2037], ["Pd", "2h", 0.5, 0.5, 0.4102], ["Ga", "1b", 0, 0, 0.5]], "relaxed_in": "r²SCAN", "starting_structure": "a calculated one from the Alexandria database"}, "values": {"unscreened_plasma_energy_of_free_electrons_eV": 6.66, "polarisation_of_plasmon_and_onset": "none, as they are those of the mean ε", "lowest_plasmon_eV": 12.53, "interband_onset_eV": null, "reflectance_percent": {"450 nm": 46, "550 nm": 62, "633 nm": 71, "650 nm": 72}, "permittivity_at_633_nm": {"ε1": -9.7, "ε2": 8.0}, "interband_ε2": {"0.5 eV": 69, "0.75 eV": 26, "1 eV": 16, "1.25 eV": 9.8, "1.5 eV": 6.7, "2 eV": 7.3, "3 eV": 6.6, "5 eV": 5.3}, "plasmonic_quality_−ε1/ε2_at_633_nm": 1.2, "colour_CIELAB": {"L*": 83, "a*": 1, "b*": 15, "C*": 15}, "sunlight_absorbed_by_an_opaque_piece_percent": 26, "daylight_through_a_10_nm_film_percent": 45, "width_of_hyperbolic_range_eV": 0.0, "absorption_of_a_small_sphere_in_water_um2_per_um3": {"400 to 700 nm": 33, "700 to 1350 nm": 3.3}, "mean_interband_ε2_from_800_to_2500_nm": 20}, "ground_state": {"method": "r²SCAN", "program": "dft", "energy_above_hull_meV_per_atom": 15, "magnetic_order": "none"}, "notes_on_the_results": {"notes": ["The free electrons' plasma energy is 6.66 eV (6.7 across c and 6.6 along c). The mean ε₁ first rises through zero at 6.47 eV, but with an ε₂ of 3.1 that is too damped to count as a plasmon. With such a loss a zero counts only if its width is under a fifth of its energy, and this one's width is 3.67 eV. The lowest zero that is sharp, or has little loss, is the plasmon at 12.53 eV.", "The mean ε₂ of the transitions between bands is already over 1 at 0.3 eV, the lowest energy that is looked at, so no onset is given. A clear window, in which it stays under 1 just above the plasmon, is looked for only where the plasmon lies under 5 eV.", "At 633 nm, depending on the polarisation, it reflects 68% across c and 76% along c, a contrast of 9 points by the unrounded values.", "The absorption of a small sphere of it in water has no strong, clear peak between 0.5 and 5 eV, but rises to 88 μm² per μm³ by 5 eV. The sphere's plasmon needs ε₁ near −3.5 and a small ε₂.", "From 6.41 eV to 6.78 eV, ε₁ is negative for one polarisation and positive for another. But to count as hyperbolic it has to be larger in size than ε₂ in both, and no such range is 0.05 eV wide. Within that stretch it comes nearest at 6.52 eV, where ε is 0.20 + 3.1i across c and −0.20 + 3.1i along c."]}, "run_times": {"this_property": ["r²SCAN single point with independent-particle optics (10 atoms, 392 k-points, 149 bands, k·p interpolation between the k-points): 2.1 min on 4 vCPUs (AMD EPYC)."]}}